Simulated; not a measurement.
{"formula": "ZrRh", "space_group": "Cmcm", "property": "optical response and colour of a metal", "method": {"name": "r²SCAN", "program": "dft", "known_error": "In our tests on 21 metals, its reflectance near 633 nm missed the measured one by 4 percentage points in the median, but by 19 to 28 in copper, TiN and AuAl₂, and in an earlier test by 38 in VN."}, "notes": ["The spectrum is that of independent particles, without local fields or spin–orbit coupling. The free electrons' damping isn't calculated, but taken as 0.1 eV. The transitions between bands are smeared by 0.1 eV, and their lifetimes, which would smooth peaks and dips, are left out.", "A reflectance is a flat surface's at normal incidence, and the colour is that of its mirror reflection in daylight. They and ε are means over polarisations. The film is free-standing and has that mean ε, and the sunlight is AM1.5G. The sphere is far smaller than the wavelength, and a value for a range is a mean over photon energy. The dip is the lowest clear local minimum from 390 to 750 nm, and its place is only rough.", "The lowest plasmon is taken as the first energy at which ε₁ rises through zero with an ε₂ under 2, or under 5 if that zero is sharp. The strongest peak of energy loss can lie far higher. Over 8 eV ε₁ often grazes zero, so the plasmon can be many eV wide, and another zero could have counted. Its energy hasn't been tested against measurement."], "values": {"unscreened_plasma_energy_of_free_electrons_eV": 3.93, "least_unscreened_plasma_energy_over_polarisations_eV": 2.39, "polarisation_of_plasmon_and_onset": "along a", "lowest_plasmon_eV": 12.21, "interband_onset_eV": null, "reflectance_percent": {"450 nm": 43, "550 nm": 51, "633 nm": 53, "650 nm": 55}, "permittivity_at_633_nm": {"ε1": 0.88, "ε2": 21}, "dip_in_reflectance": {"wavelength_nm": 440, "reflectance_percent": 43}, "interband_ε2": {"0.5 eV": 40, "0.75 eV": 41, "1 eV": 37, "1.25 eV": 31, "1.5 eV": 28, "2 eV": 20, "3 eV": 15, "5 eV": 14}, "colour_CIELAB": {"L*": 76, "a*": 0, "b*": 7, "C*": 7}, "sunlight_absorbed_by_an_opaque_piece_percent": 44, "daylight_through_a_10_nm_film_percent": 24, "width_of_hyperbolic_range_eV": 0.0, "absorption_of_a_small_sphere_in_water_um2_per_um3": {"400 to 700 nm": 13, "700 to 1350 nm": 4.6}, "mean_interband_ε2_from_800_to_2500_nm": 36}, "structure": {"cell": {"a": 3.387, "b": 19.688, "c": 4.336}, "sites": [["Zr", "4c", 0, 0.0617, 0.25], ["Zr", "4c", 0, 0.8049, 0.25], ["Rh", "4c", 0, 0.4434, 0.25], ["Rh", "4c", 0, 0.6683, 0.25]], "relaxed_in": "r²SCAN", "starting_structure": "a calculated one from the Materials Project"}, "ground_state": {"method": "r²SCAN", "program": "dft", "energy_above_hull_meV_per_atom": 0, "magnetic_order": "none"}, "notes_on_the_results": {"notes": ["The free electrons' plasma energy is 3.93 eV (5.1 along a, 2.4 along b and 3.8 along c). The plasmon is given for light polarised along a, where the crystal conducts best. That polarisation's ε₁ first rises through zero at 1.94 eV, but with an ε₂ of 16 that is too damped to count as a plasmon. The lowest zero that is sharp, or has little loss, is the plasmon at 12.21 eV.", "Up to 8 eV, the mean ε₂ of the transitions between bands has a local peak of 20 at 4.0 eV. For light polarised along a, the ε₂ of the transitions between bands is already over 1 at 0.3 eV, the lowest energy that is looked at, so no onset is given. A clear window, in which it stays under 1 just above the plasmon, is looked for only where the plasmon lies under 5 eV.", "At 633 nm, depending on the polarisation, it reflects 50% along a, 58% along b and 53% along c, a contrast of 8 points.", "The absorption of a small sphere of it in water has no strong, clear peak between 0.5 and 5 eV, but rises to 39 μm² per μm³ by 5 eV. The sphere's plasmon needs ε₁ near −3.5 and a small ε₂.", "From 0.3 eV, the lowest energy that is looked at, to 1.94 eV, ε₁ is negative for one polarisation and positive for another, and that is the widest of several such stretches. But to count as hyperbolic it has to be larger in size than ε₂ in both, and no such range is 0.05 eV wide. Within that stretch it comes nearest at 0.45 eV, where ε is −83 + 73i along a, 36 + 49i along b and −29 + 39i along c."]}, "run_times": {"this_property": ["r²SCAN single point with independent-particle optics (8 atoms, 450 k-points, 83 empty bands): 22 min on 4 vCPUs (AMD EPYC)."]}}